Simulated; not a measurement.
{"formula": "Ba2In2O5", "space_group": "Pmm2", "property": "effective masses", "method": {"name": "r²SCAN without spin–orbit coupling or phonons, as the bare bands' conductivity masses, averaged over each edge's carriers at 300 K", "program": "The DFT code and BoltzTraP2 26.3.1"}, "notes": ["A carrier's mass is the harmonic mean over directions.", "The distance to the next band is the least at one k-point, among the states within 0.1 eV of the edge.", "Values are capped at 50 mₑ. A heavier mass is only rough, and the interpolation's noise can make it far too light.", "Coordinates of k are in the reciprocal axes of the conventional cell.", "The remaining notes are on the crystal's structure and ground state.", "The gap of an oxide of Zn, Cd, In or tetravalent Sn in r²SCAN is often half the real one."], "caution": "Some of these results are doubtful; see the notes after them.", "values": {"electron_mass_mₑ": 0.29, "electron_masses_by_direction_mₑ": {"along a": 0.27, "along b": 0.28, "along c": 0.32}, "electron_density_of_states_mass_mₑ": 0.28, "effective_density_of_conduction_states_at_300_K_per_cm3": 3.7e+18, "conduction_bottom_at": "Γ", "distance_to_the_next_conduction_band_eV": 2.7, "hole_mass_mₑ": 0.69, "hole_masses_by_direction_mₑ": {"along c": 0.43, "along a": 0.5, "along b": "over 50"}, "hole_density_of_states_mass_mₑ": 1.7, "effective_density_of_valence_states_at_300_K_per_cm3": 5.6e+19, "valence_top_at": "zone-boundary point k = (0.5, 0.5, 0.5)", "distance_to_the_next_valence_band_eV": 0.59}, "structure": {"cell": {"a": 4.12, "b": 8.627, "c": 4.253}, "sites": [["Ba", "2g", 0, 0.2176, 0], ["In", "1c", 0.5, 0, 0.4905], ["In", "1d", 0.5, 0.5, 0.5727], ["O", "1a", 0, 0, 0.5058], ["O", "1b", 0, 0.5, 0.7631], ["O", "1c", 0.5, 0, 0.9905], ["O", "2h", 0.5, 0.2723, 0.4477]], "relaxed_in": "r²SCAN", "starting_structure": "a calculated one from the Alexandria database"}, "ground_state": {"method": "r²SCAN", "program": "dft", "energy_above_hull_meV_per_atom": 60, "magnetic_order": "none"}, "notes_on_the_results": {"notes": ["Holes, whose edge lies at the zone-boundary point k = (0.5, 0.5, 0.5): 0.43 mₑ along c, 0.50 along a and 26000 along b, with a harmonic mean of 0.69. Their density-of-states mass, with all bands and valleys, is 1.71 mₑ. At the edge's own wavevector, the next band lies 0.65 eV lower. Among the states within 0.1 eV of the edge, that vertical distance falls to about 0.59 eV.", "The gap of these bands, 0.91 eV, is well under HSE06's with spin–orbit coupling, 1.66, so a light band's mass is probably too light.", "The remaining notes are on the crystal's structure and ground state.", "Another structure of this formula, one from the Materials Project in space group Ima2, lies 59 meV per atom below the crystal."], "on_the_method": {"known_error": "These bands' gap is far from HSE06's, which our tests don't cover, and a light band's mass can then be off by a factor of two or more."}}, "run_times": {"this_property": ["r²SCAN single point with band energies, 4 runs (9 atoms, 64 k-points): from 9 s (bands at 1 k-point) to 35 s (bands at 134 k-points) on 4 vCPUs (AMD EPYC), summing to 82 s.", "r²SCAN single point with band energies, 3 runs (9 atoms, 64 k-points): from 11 s (bands at 251 k-points) to 14 s (bands at 320 k-points) on 16 vCPUs (AMD EPYC), summing to 36 s.", "BoltzTraP2, band interpolation and Boltzmann transport (9 atoms, 2 bands, 468 irreducible k-points): 20 s on 4 vCPUs (AMD EPYC).", "Together these used 16 vCPU-minutes."]}}